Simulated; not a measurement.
{"formula": "ZnMn2O4", "space_group": "I4_1/amd", "property": "the optical frequencies, with the atoms that move in each", "method": {"name": "lattice dynamics at Γ, starting from the crystal as relaxed in PBEsol", "program": "our DFT code", "run_in": "PBEsol", "as_run": ["Our DFT code calculated the vibrations at Γ by perturbation theory in PBEsol, for the relaxed crystal, in its magnetic order and averaged over that order's domains."], "in_general": "The harmonic frequencies at the zone centre of the primitive cell are calculated in the ground state's own method and magnetic order, for a metal or an insulator. They leave out the longitudinal shift, anharmonicity and the rest of the zone, so they can't show that a crystal is stable. Against 15 or more crystals' measurements, r²SCAN's and HSE06's highest frequency was typically 2 or 3% off, more if soft. Our DFT code gives the force constants, or VASP the forces on displaced atoms, from which our own scripts take them. The scripts impose the crystal's symmetry and the acoustic sum rule, and find the modes."}, "notes": ["Our DFT code calculated the vibrations at Γ by perturbation theory in PBEsol, for the relaxed crystal, in its magnetic order and averaged over that order's domains."], "structure": {"origin_choice": 2, "cell": {"a": 5.669, "c": 9.209}, "sites": [["Zn", "4a", 0, 0.75, 0.125], ["Mn", "8d", 0, 0, 0.5], ["O", "16h", 0, 0.0246, 0.2546]], "relaxed_in": "PBEsol", "starting_structure": "a measured one from the Crystallography Open Database"}, "values": {"lowest_optical_vibration_at_Γ_in_cm⁻¹": 120, "highest_vibration_at_Γ_without_the_longitudinal_shift_in_cm⁻¹": 655}, "notes_on_the_results": {"notes": ["Optical vibrations at Γ in cm⁻¹, each with the element that has the largest share of its kinetic energy: 120 (×2, 67% Mn), 145 (×2, 71% Mn), 157 (50% Zn), 157 (81% Zn), 161 (×2, 88% Zn), 185 (98% Mn), 215 (82% Mn), 229 (×2, 47% O), 254 (69% O), 258 (89% Mn), 274 (×2, 91% O), 286 (100% O), 330 (82% O), 339 (58% Mn), 345 (×2, 63% O), 349 (60% Mn), 389 (100% O), 405 (100% O), 414 (70% O), 459 (82% O), 487 (×2, 96% O), 495 (×2, 66% O), 511 (89% O), 566 (×2, 100% O), 590 (79% O), 599 (×2, 73% O), 614 (98% O), 648 (85% O), 655 (100% O). In a polar crystal these are the transverse frequencies.", "Each element's frequency in cm⁻¹, if one of its atoms moved in every primitive cell, all in step, with the other atoms held, as a root mean square over sites and directions: Zn 198, Mn 295 and O 451. The root mean square of all the frequencies at Γ, with the three acoustic ones as zero, is 383 cm⁻¹."]}, "run_times": {"this_calculation": ["Our DFT code, PBEsol DFPT Γ-point phonons with their ground state (14 atoms, 144 k-points, spin-polarised): 4.2 min on 16 vCPUs (AMD EPYC)."]}}